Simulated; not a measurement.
{"property": "core-level binding energies and their shifts (XPS)", "surface": "α-cristobalite SiO₂(101) with 4.9 single silanols per nm²", "species": "What this step leaves on the surface.", "step": "Co-reactant's ligand exchange, on α-cristobalite SiO₂(101) with 4.9 single silanols per nm²: first Hf(NEtMe)₄ binds at O–H and loses NEtMe as HNEtMe; and in this step H₂ replaces the grafted group's NEtMe with H, releasing HNEtMe", "equation": "O–Hf(NEtMe)₃* + H₂ → O–HfH(NEtMe)₂* + HNEtMe", "notation": "A star marks what is bound to the surface. The atoms before a grafted atom count the surface's hydrogens that its ligands have taken, and it may be bonded to more. NEtMe is ethylmethylamido.", "molecules": ["Hf(NEtMe)₄, tetrakis(ethylmethylamido)hafnium (TEMAH)", "H₂, hydrogen", "HNEtMe, ethylmethylamine"], "structure_from": "r²SCAN+rVV10 in our DFT code relaxed it, after a search with a learned potential. Nothing here shows that the step occurs, and the product may have lower forms.", "series": ["Core levels after a step on α-cristobalite SiO₂(101) with 4.9 single silanols per nm²: first M(NEtMe)₄ binds at O–H and loses NEtMe as HNEtMe; and in this step H₂ replaces the grafted group's NEtMe with H, releasing HNEtMe, changing the central atom M", "Core levels after a step on α-cristobalite SiO₂(101) with 4.9 single silanols per nm²: first HfL₄ binds at O–H and loses L as HL; and in this step H₂ replaces the grafted group's L with H, releasing HL, changing the ligand L", "Core levels after a step on α-cristobalite SiO₂(101) with 4.9 single silanols per nm²: first Hf(NEtMe)₄ binds at O–H and loses NEtMe as HNEtMe; and in this step HY replaces the grafted group's NEtMe with Y, releasing HNEtMe, changing the molecule HY"], "slab": "The slab was cut from the bulk crystal, with two sheets of tetrahedra. Its lowest layers are held at the bulk's places, and their cut bonds are capped with H. Its top was annealed with the learned potential PET-MAD-S 1.6, and r²SCAN+rVV10 then chose among several forms. Here its cell has 64 O, 32 Si, 32 H, Hf, 6 C and 2 N in all, on 1.63 nm², which makes 0.61 of the added species per nm².", "definition": "A binding energy is the energy that takes one electron out of that atom's core shell, with the other electrons relaxed and the nuclei held, as in the main line of an X-ray photoelectron spectrum (XPS). It counts from the clean face's vacuum level, with the substrate's own lines held where they are on the clean face, as spectra are aligned in practice. A measured spectrum counts from the sample's Fermi level, and so lies several eV lower, so it's the distances between the lines here, the substrate's included, that compare with one. A shift is this line less the other, so that a positive one is a higher binding energy. Its initial-state part is the change in the depth of the shell's Kohn–Sham level without a hole, and its final-state part is the rest, which is negative where the hole is better screened. Satellites, multiplets and vibrations are left out.", "method": "Plane-wave PAW DFT in VASP 6.6.1, in r²SCAN, HSE06 and PBEsol, all on that one structure, with a cutoff of 450 eV, real-space projectors, Gaussian smearing of 0.05 eV, the Γ point, and the Coulomb kernel cut off across the vacuum. The PAW files are O, Si_GW, H, Hf_sv_GW, C and N_GW. Each energy is the difference of two self-consistent total energies, with and without the hole (ΔSCF). The hole is spherical and has no spin, and the rest of the core is frozen. The runs have no spin. The electron leaves the slab. Our own classical correction turns the thin slab, with a hole in every cell, into a thick solid with one hole. It treats the hole as a charge in a layered dielectric (after Komsa and Pasquarello, Phys. Rev. Lett. 110, 095505, 2013), whose permittivity is the slab's own answer to a field in r²SCAN. With a hole the bands' fillings are held, with few or no empty bands, so VASP's warnings of too few bands and of their order are expected. The energy is minimised until a step gains under 3 meV, or for at most 16 steps (twice, if those still gain over 30), in PBEsol from the ground state's orbitals, and then in each other functional from the last one's. That aims at the state which grows out of the ground state, though where the hole pulls an empty level down, electrons can drift into it. Charges are Bader's, from critic2, and count the hole's own. They're only a rough guide to a shift, since a hole makes its atom's basin swell, and the border between two atoms of one element moves easily. So a species' gain of Bader electrons overstates what the hole draws from the slab, most of all where its atom is bonded to the surface. A bond here is a distance within about 0.4 Å of the sum of two covalent radii.", "scale": "The calculation gives only differences, so each functional is made to match one measured line of each element, which no shift depends on: Hf 4f7/2 at 14.2 eV from the Fermi level in hafnium (as given by the X-Ray Data Booklet), with HSE06 made to match r²SCAN on HfCl4 gas instead; N 1s at 405.52 eV in NH3 gas (as given by Jana and Herbert, 2023); C 1s at 290.84 eV in CH4 gas (as given by Wang and Chong, 2025); O 1s at 539.9 eV in H2O gas (as given by Ozaki et al., 2016); Si 2p3/2 at 107.1 eV in SiH4 gas (our estimate from the 107.3 eV that Ozaki et al., 2016 give for Si 2p, which we take for the doublet's centre). ", "known_errors": "Our lab check was on OH, water and small molecules on oxides, half of them on TiO₂. r²SCAN missed 14 measured shifts between two lines of one element in one sample by 0.30 eV on average, or 11% of their mean size (HSE06 by 0.31 eV and PBEsol by 0.29 eV), and by 1.1 at most, and had the right sign in 14 of the 14 of 0.2 eV or more. It missed 4 distances between lines of unlike elements by 0.34 eV on average, or 0.16% (HSE06 by 0.26 eV and PBEsol by 0.53 eV), and by 0.5 at most. That met our own marks. It had no case like this one, with such a species on this sort of substrate, so these values' errors may be larger. A transition metal's own line in a compound is less sure: r²SCAN missed 6 measured shifts of Ti, Cr, Fe and Co between gases by 0.45 eV on average, or 18% (HSE06 by 0.30 eV). The scale of Hf is set in a metallic crystal, and carries over to other materials less well. On such scales r²SCAN's binding energies of gases were off from measurements by -0.1 to +0.1 eV for Sn, -1.2 to -0.3 eV for Ti, -1.1 to -0.3 eV for Cr, +0.3 to +0.4 eV for Fe and +0.2 to +0.9 eV for Co (at most 0.3%), and no other element was tested. A distance between such a line and another element's has that error too, and shifts between like compounds should be surer. On the molecules by which we chose the PAW files, r²SCAN's shifts differed on average from those of all-electron PySCF, whose whole core relaxes, by 0.04 eV for Hf (2%; 3 molecules; 0.25 eV in the final-state part alone), 0.04 eV for N (1%; 8 molecules; 0.02 eV in the final-state part alone), 0.05 eV for C (1%; 10 molecules; 0.03 eV in the final-state part alone), 0.03 eV for O (2%; 8 molecules; 0.05 eV in the final-state part alone) and 0.18 eV for Si (7%; 6 molecules; 0.11 eV in the final-state part alone). In tests on a few insulators and semiconductors, a line moved by 0.03 eV on average and 0.16 at most with the holes twice as far apart, at the same coverage (21 holes, in PBEsol); by 0.03 eV on average and 0.10 at most with a thicker slab (9 holes, in PBEsol); by 0.01 eV on average and 0.08 at most with a finer k-mesh (15 holes, in PBEsol); by 0.03 eV on average and 0.13 at most with a cutoff of 600 eV and exact projectors (9 holes, in r²SCAN). Between our thin slabs of one compound, the distance of the substrate's own lines from each other varies by up to about 0.4 eV (0.7 in SrTiO₃). No shift of a surface species from a free molecule was checked against measurements, and such a one also has the error of the face's vacuum level. The lines are for this coverage, and include the field of the species in the other cells. In three PBEsol tests outside metals, a quarter of the coverage moved a line by 0.14 to 0.37 eV, or 14 to 27% of the species' change to the vacuum level. A line also depends on its structure: bonds 0.02 Å shorter moved one molecule's Hf 4f by 0.22 eV.", "substrate": {"about": "Its own lines are of a hole on one atom near the clean slab's middle, which is only 4 Å under its outermost atoms, moved by their initial-state shifts to the mean of that element's atoms there.", "binding_energy_eV": {"Si 2p3/2": {"r²SCAN": 108.64, "HSE06": 108.69, "PBEsol": 108.4}, "O 1s": {"r²SCAN": 537.97, "HSE06": 537.95, "PBEsol": 537.94}}, "electronic_permittivity_in_the_slab's_middle_in_r²SCAN": 2.2, "change_of_the_vacuum_level_from_the_clean_face's_in_r²SCAN_eV": -0.32}, "lines": [{"line": "Hf 4f7/2", "atom": "Hf1", "which_is": "Hf in C6H17HfN2, bonded to H and 2 N, and to 2 O of the surface", "atoms_like_it_with_itself": 1, "bond_lengths_ang": {"H": [1.89], "N": [2.01, 2.02], "surface O": [1.96, 2.52]}, "height_over_the_clean_face's_outermost_heavy_atom_ang": 1.3, "binding_energy_eV": {"r²SCAN": 20.95, "HSE06": 20.93, "PBEsol": 20.66}, "shifts": [{"from": "free Hf(NEtMe)4's Hf bonded to 4 N", "eV": {"r²SCAN": 0.81, "HSE06": 0.8, "PBEsol": 0.8}, "initial-state_part_in_r²SCAN_eV": 1.17, "final-state_part_in_r²SCAN_eV": -0.36}], "in_r²SCAN": {"bader_charge_without_and_with_the_hole_e": [2.35, 2.34], "species'_gain_of_bader_electrons_with_the_hole": 0.23, "correction_for_the_hole's_images_already_included_eV": 2.25}}, {"line": "N 1s", "atom": "N2", "which_is": "N in C6H17HfN2, bonded to 2 C and Hf", "atoms_like_it_with_itself": 2, "bond_lengths_ang": {"C": [1.45, 1.46], "Hf": [2.01]}, "height_over_the_clean_face's_outermost_heavy_atom_ang": 2.5, "binding_energy_eV": {"r²SCAN": 402.82, "HSE06": 402.86, "PBEsol": 403.01}, "shifts": [{"from": "free Hf(NEtMe)4's N bonded to 2 C and Hf", "eV": {"r²SCAN": 0.07, "HSE06": 0.05, "PBEsol": 0.07}, "initial-state_part_in_r²SCAN_eV": 0.55, "final-state_part_in_r²SCAN_eV": -0.48}], "in_r²SCAN": {"bader_charge_without_and_with_the_hole_e": [-1.29, -1.19], "species'_gain_of_bader_electrons_with_the_hole": 0.12, "range_of_the_like_atoms'_initial-state_shifts_from_this_one_eV": [0.0, 0.08], "correction_for_the_hole's_images_already_included_eV": 2.29}}, {"line": "C 1s", "atom": "C3", "which_is": "C in C6H17HfN2, bonded to 2 H, N and C", "atoms_like_it_with_itself": 2, "bond_lengths_ang": {"H": [1.1, 1.1], "N": [1.46], "C": [1.52]}, "height_over_the_clean_face's_outermost_heavy_atom_ang": 2.0, "binding_energy_eV": {"r²SCAN": 290.6, "HSE06": 290.64, "PBEsol": 290.61}, "shifts": [{"from": "free Hf(NEtMe)4's C bonded to 2 H, N and C", "eV": {"r²SCAN": -0.21, "HSE06": -0.22, "PBEsol": -0.22}, "initial-state_part_in_r²SCAN_eV": 0.39, "final-state_part_in_r²SCAN_eV": -0.6}], "in_r²SCAN": {"bader_charge_without_and_with_the_hole_e": [0.43, -0.72], "species'_gain_of_bader_electrons_with_the_hole": 0.08, "range_of_the_like_atoms'_initial-state_shifts_from_this_one_eV": [0.0, 0.13], "correction_for_the_hole's_images_already_included_eV": 2.26}}, {"line": "C 1s", "atom": "C4", "which_is": "C in C6H17HfN2, bonded to 3 H and N", "atoms_like_it_with_itself": 1, "bond_lengths_ang": {"H": [1.09, 1.1, 1.1], "N": [1.45]}, "height_over_the_clean_face's_outermost_heavy_atom_ang": 3.9, "binding_energy_eV": {"r²SCAN": 290.69, "HSE06": 290.7, "PBEsol": 290.67}, "shifts": [{"from": "free Hf(NEtMe)4's C bonded to 3 H and N (the mean of 4 such atoms, at 290.79 eV in r²SCAN, which lie from 290.73 to 290.92)", "eV": {"r²SCAN": -0.1, "HSE06": -0.12, "PBEsol": -0.09}, "initial-state_part_in_r²SCAN_eV": 0.25, "final-state_part_in_r²SCAN_eV": -0.35}], "in_r²SCAN": {"bader_charge_without_and_with_the_hole_e": [0.41, -0.73], "species'_gain_of_bader_electrons_with_the_hole": 0.1, "correction_for_the_hole's_images_already_included_eV": 2.39}}, {"line": "C 1s", "atom": "C5", "which_is": "C in C6H17HfN2, bonded to 3 H and N", "atoms_like_it_with_itself": 1, "bond_lengths_ang": {"H": [1.1, 1.1, 1.1], "N": [1.45]}, "height_over_the_clean_face's_outermost_heavy_atom_ang": 3.2, "binding_energy_eV": {"r²SCAN": 291.19, "HSE06": 291.2, "PBEsol": 291.15}, "shifts": [{"from": "free Hf(NEtMe)4's C bonded to 3 H and N (the mean of 4 such atoms, at 290.79 eV in r²SCAN, which lie from 290.73 to 290.92)", "eV": {"r²SCAN": 0.4, "HSE06": 0.39, "PBEsol": 0.39}, "initial-state_part_in_r²SCAN_eV": 0.78, "final-state_part_in_r²SCAN_eV": -0.38}], "in_r²SCAN": {"bader_charge_without_and_with_the_hole_e": [0.36, -0.77], "species'_gain_of_bader_electrons_with_the_hole": 0.1, "correction_for_the_hole's_images_already_included_eV": 2.35}}, {"line": "C 1s", "atom": "C6", "which_is": "C in C6H17HfN2, bonded to 3 H and C", "atoms_like_it_with_itself": 2, "bond_lengths_ang": {"H": [1.09, 1.09, 1.09], "C": [1.52]}, "height_over_the_clean_face's_outermost_heavy_atom_ang": 1.7, "binding_energy_eV": {"r²SCAN": 289.74, "HSE06": 289.75, "PBEsol": 289.75}, "shifts": [{"from": "free Hf(NEtMe)4's C bonded to 3 H and C", "eV": {"r²SCAN": -0.36, "HSE06": -0.37, "PBEsol": -0.36}, "initial-state_part_in_r²SCAN_eV": 0.24, "final-state_part_in_r²SCAN_eV": -0.6}], "in_r²SCAN": {"bader_charge_without_and_with_the_hole_e": [0.09, -1.08], "species'_gain_of_bader_electrons_with_the_hole": 0.05, "range_of_the_like_atoms'_initial-state_shifts_from_this_one_eV": [0.0, 0.19], "correction_for_the_hole's_images_already_included_eV": 2.24}}, {"line": "O 1s", "atom": "O7", "which_is": "surface O bonded to H and Si, and to Hf of the species", "atoms_like_it_with_itself": 1, "bond_lengths_ang": {"H": [0.97], "Si": [1.65], "species Hf": [2.52]}, "height_over_the_clean_face's_outermost_heavy_atom_ang": 0.0, "binding_energy_eV": {"r²SCAN": 538.95, "HSE06": 538.96, "PBEsol": 538.85}, "shifts": [{"from": "the substrate's own line", "eV": {"r²SCAN": 0.98, "HSE06": 1.0, "PBEsol": 0.9}, "initial-state_part_in_r²SCAN_eV": 0.82, "final-state_part_in_r²SCAN_eV": 0.16}], "in_r²SCAN": {"bader_charge_without_and_with_the_hole_e": [-1.47, null], "correction_for_the_hole's_images_already_included_eV": 2.11}}, {"line": "O 1s", "atom": "O8", "which_is": "surface O bonded to Si, and to Hf of the species", "atoms_like_it_with_itself": 1, "bond_lengths_ang": {"Si": [1.59], "species Hf": [1.96]}, "height_over_the_clean_face's_outermost_heavy_atom_ang": -0.3, "binding_energy_eV": {"r²SCAN": 536.5, "HSE06": 536.47, "PBEsol": 536.54}, "shifts": [{"from": "the substrate's own line", "eV": {"r²SCAN": -1.47, "HSE06": -1.48, "PBEsol": -1.41}, "initial-state_part_in_r²SCAN_eV": -0.81, "final-state_part_in_r²SCAN_eV": -0.66}], "in_r²SCAN": {"bader_charge_without_and_with_the_hole_e": [-1.48, -0.84], "correction_for_the_hole's_images_already_included_eV": 2.12}}], "agreement_of_the_functionals": {"shifts_whose_sign_they_agree_on": 6, "shifts_whose_sign_they_disagree_on": 0, "other_shifts_within_0.1_eV_of_zero_in_one_or_more": 2, "their_mean_span": "0.03 eV, or 6% of the shifts' mean size"}, "clean_face's_top_atoms'_binding_energies_in_r²SCAN_eV": ["O bonded to H and Si, 0.3 Å deep: 538.52", "O bonded to 2 Si, 1.3 Å deep: 538.13", "O bonded to 2 Si, 1.9 Å deep: 538.04", "O bonded to 2 Si, 2.9 Å deep: 537.98"], "structure": {"about": "In Å, with z along the outward normal. The atoms with lines are numbered, and the rest of the species and the slab's nearest atoms follow.", "cell_ang": [[12.857, 0.0, 0.0], [-2.052, 12.692, 0.0], [0.0, 0.0, 23.0]], "atoms": ["Hf1 0.00 0.00 0.00", "N2 -1.61 0.09 1.21", "C3 -2.85 0.62 0.64", "C4 -1.75 -0.36 2.58", "C5 2.11 -0.59 1.85", "C6 -3.90 -0.45 0.36", "O7 2.16 -0.03 -1.29", "O8 -0.94 -0.48 -1.65", "H -4.23 -0.95 1.28", "H -3.51 -1.21 -0.31", "H -4.78 0.00 -0.10", "H -2.61 1.12 -0.30", "H -3.26 1.39 1.31", "H -0.79 -0.70 2.96", "H -2.46 -1.19 2.67", "H -2.11 0.46 3.22", "C -0.04 -3.35 0.44", "C 1.03 -2.71 1.32", "N 1.12 -1.29 1.08", "H -0.10 -4.42 0.62", "H 0.20 -3.19 -0.61", "H -1.02 -2.91 0.65", "H 2.00 -3.19 1.12", "H 0.81 -2.90 2.38", "H 3.14 -0.92 1.62", "H 1.96 -0.71 2.94", "H 2.08 0.49 1.65", "H 0.39 1.85 -0.01", "H 2.54 -0.89 -1.06", "Si -1.23 -1.05 -3.11", "H -0.72 2.73 -0.73", "Si 2.55 0.64 -2.74", "H -3.82 2.74 -1.25", "O -1.44 3.17 -1.23", "O 1.25 1.50 -3.11", "O -0.38 -2.42 -3.32", "O -0.74 0.06 -4.21", "O 2.79 -0.53 -3.83", "O -2.77 -1.46 -3.39", "O 3.84 1.60 -2.63", "O 2.73 -3.53 -1.64", "O -5.29 -1.61 -2.64", "H 3.65 -3.55 -1.31", "O -4.72 2.78 -1.60", "O -1.56 -4.75 -2.65", "O 0.96 -4.60 -3.33", "Si -0.51 -3.99 -3.62", "O -4.11 0.74 -3.20", "Si 0.05 1.47 -4.20", "Si -4.24 -0.83 -3.59", "Si 2.50 -4.20 -3.11"]}, "run_times": ["the ground state of a slab in VASP, in PBEsol and then r²SCAN and then HSE06, with its answer to a field (137 atoms): 1,389 s on 16 vCPUs (AMD EPYC).", "a core hole of a slab in VASP, in PBEsol and then r²SCAN and then HSE06, 8 runs (137 atoms): 780 to 1,422 s each on 16 vCPUs (AMD EPYC, Intel Xeon)."]}